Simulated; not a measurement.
{"formula": "Mg6GaO8", "space_group": "Fm-3m", "property": "orbital make-up of the electronic states", "method": {"name": "r²SCAN, with Löwdin's projections of the states", "program": "our DFT code", "known_error": "In our tests on 61 crystals, our DFT code and VASP agreed within 0.05 eV on a centre and 1 point on a share nine times in ten, but another choice of orbitals often changes a share by 10 to 60% of itself, and typically moves a centre by 0.1 eV, or by 0.3 for an early metal's d and 0.7 for a metal's p."}, "notes": ["Our DFT code projects the states on free atoms' orbitals, made orthogonal by Löwdin's method, and our own script averages over energy, so counts and shares are approximate.", "A shell's centre is the mean energy of the middle 80% of its filled states, over all its element's atoms, and its marks are the means around their 10% and 90% points. Its count includes its share of the bonds, so a formally empty shell has one too.", "What a shell has below the lowest energy that is counted, as in the 2s bands of N, O and F, is left out, so its count can be short.", "Energies are from the Fermi level, and states are counted down to −12 eV, or −17 for Ga 4s. A shell may have gaps between its marks, so its centre is a mean and needn't be a level. Weight in a distant band can pull a mark far out, and the centre too.", "Densities of states are of both spins, and are converged to about 5%, except beside narrow peaks and in dips. Those at the Fermi level are averaged over about 0.1 eV, so beside a steep edge they take in its tail.", "The rest of the states lies in shells that aren't named, such as most elements' outer s, or in no orbital, as between the atoms. Most metals' empty p shells aren't projected on, so their neighbours' counts and shares take in part of that weight.", "The remaining notes are on the crystal's structure and ground state.", "Without a U, r²SCAN can turn an insulating oxide or halide with moments into a metal.", "r²SCAN can give a metal moments that are too large, or that the real one lacks, and can choose the wrong order."], "values": {"filled_shells": {"Ga 4s": {"electrons_per_atom": 0.5, "centre_eV": -5.18, "lower_mark_eV": -5.6, "upper_mark_eV": -4.9}, "Ga 4p": {"electrons_per_atom": 0.7, "centre_eV": -3.49, "lower_mark_eV": -4.1, "upper_mark_eV": -1.8}, "O 2p": {"electrons_per_atom": 5.3, "centre_eV": -1.97, "lower_mark_eV": -4.0, "upper_mark_eV": -0.6}}, "states_at_the_fermi_level_per_eV_per_atom": 0.27, "mean_states_per_eV_per_atom_in_ranges_from_the_fermi_level": {"−1.5 to 0 eV": 0.88, "−0.3 to 0 eV": 0.26, "0 to 0.3 eV": 0.21, "0 to 1.5 eV": 0.043}, "shares_at_the_fermi_level_percent": {"O 2p": 96, "the rest": 4}, "states_at_the_fermi_level_per_eV_per_atom_of_its_element": {"Ga 4s": 0.0, "Ga 4p": 0.006, "O 2p": 0.49}}, "structure": {"cell": {"a": 8.4}, "sites": [["Mg", "24d", 0, 0.25, 0.25], ["Ga", "4a", 0, 0, 0], ["O", "8c", 0.25, 0.25, 0.25], ["O", "24e", 0.2342, 0, 0]], "relaxed_in": "r²SCAN", "starting_structure": "a calculated one from the Alexandria database"}, "ground_state": {"method": "r²SCAN", "program": "our DFT code", "energy_above_hull_meV_per_atom": 106, "magnetic_order": "ferromagnetic"}, "notes_on_the_results": {"notes": ["Within 1.5 eV of the Fermi level the density of states, per eV and atom and averaged over about 0.1 eV, is highest (1.48) at −0.85 eV. It stays above half of that from −1.78 to −0.48 eV. Within 1.5 eV of the Fermi level it is lowest (0.000) at the upper end of that range.", "The remaining notes are on the crystal's structure and ground state.", "The ground state's Fermi level lies about 0.3 eV below a gap of about 5.1 eV, with 1 hole between them for every 15 atoms."]}, "run_times": {"this_property": ["Our DFT code, r²SCAN single point with density of states (15 atoms, 8×8×8 k-mesh, 14×14×14 k-mesh for the density of states, spin-polarised): 19 s on 16 vCPUs (AMD EPYC)."]}}